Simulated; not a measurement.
{"material": "amorphous Si₆₃C₃₇ at 2.449 g/cm³", "family": "covalent amorphous films", "design": {"base": "C", "second": "Si", "second_percent": 63, "third": null, "third_percent": 0, "fourth": null, "fourth_percent": 0, "packing": 98}, "nominal_atomic_percent": {"C": 37.0, "Si": 63.0}, "method": "One cell of this glass, which learned potentials quenched from the melt and DFT then relaxed. One cell's values scatter about the glass's. Springs hindered gas molecules from forming while it was hot, and where there is Si they also hinder any O from bonding to C or H. The density is an input. So fast a quench leaves far more dangling bonds than a real film has, and the composition may really crystallise or unmix. VASP then calculated the cells in r²SCAN+rVV10 at one k-point, without spin. A cell counts as relaxed if no force is over 0.15 eV/Å. A learned potential proposes how the ions follow a strain or a field, and directions in which it slides are pinned. That can leave one cell's modulus a fifth too high. The moduli are Voigt's averages, an upper bound. Neighbours are counted within 0.4 Å of the sum of their covalent radii but not across four-membered rings, and their means are over the atoms other than hydrogen. The mean bond length averages each kind of bond's median, and leaves out bonds to hydrogen. The formation energy is from the elements' crystals and molecules, whose runs had their own cutoff and k-meshes, with no correction. The electrons' responses are plain r²SCAN's. The spectrum is of independent electrons on a finer mesh, with the empty bands raised by HSE06's shift. The index is at 633 nm, from ε∞ in a finite field, with that spectrum's dispersion. A defect's absorption can pull a cell's index below √ε∞.", "check_against_measurements": {"summary": "Against measurements on deposited films, at their measured densities, this method's mean error, and its root-mean-square error in a change, were: Young's modulus 15% high and 31% (9 cases, and 4 with no value); index 31% high and 76% (10 cases, and 7 with no value); dielectric constant κ 4% low and 23% (13 cases, and 1 with no value). Over amorphous materials of all sorts, they were 1% high and 2% for 50 bond lengths, and 1% high and 13% for 53 coordination numbers. The index did no better than predicting no change. No formation energy or thermal conductivity was compared.", "properties": {"Young's modulus": {"bar": "missed, with an error in a change of 31%, against a bar of 22% and 143% for predicting no change", "least_change_taken_as_resolved": "37%"}, "dielectric constant κ": {"bar": "missed, with an error in a change of 23%, against a bar of 15% and 40% for predicting no change", "least_change_taken_as_resolved": "27%"}, "mean bond length": {"bar": "missed, with an error in a change of 2.7% among films, against a bar of 2% and 22% for predicting no change", "least_change_taken_as_resolved": "4%"}, "mean coordination number": {"bar": "missed, with an error in a change of 13% (15% among films), against a bar of 10% and 69% for predicting no change", "least_change_taken_as_resolved": "17%"}}, "failed": {"refractive index": "an error in a change of 76%, against a bar of 3.5% and 18% for predicting no change"}}, "atoms_in_the_cell": {"C": 37, "Si": 63}, "density_g_per_cm3": 2.449, "youngs_modulus_gpa": 168.718, "mean_coordination": 3.84, "mean_bond_length_angstrom": 2.035, "formation_energy_ev_per_atom": 0.225, "pressure_gpa": -6.006, "bulk_modulus_gpa": 80.962, "shear_modulus_gpa": 73.185, "failures": [], "structure_from_the_learned_potential": {"cubic_cell_side_angstrom": 11.45, "positions_angstrom": {"C": [[1.225, 0.095, 8.019], [4.754, 0.155, 4.42], [2.323, 2.428, 10.233], [8.733, 3.075, 8.236], [8.015, 9.439, 9.746], [6.673, 8.578, 1.145], [10.982, 9.786, 9.997], [1.612, 11.405, 3.642], [3.564, 9.513, 1.854], [4.311, 10.349, 8.168], [0.202, 8.285, 3.433], [7.662, 1.386, 9.909], [1.776, 6.637, 7.101], [6.764, 11.434, 2.355], [2.389, 10.912, 10.807], [8.833, 9.731, 3.094], [5.566, 10.953, 11.111], [4.395, 8.185, 10.437], [10.749, 10.275, 5.556], [0.389, 4.367, 0.087], [9.332, 2.905, 0.838], [2.656, 5.693, 9.831], [9.748, 7.948, 0.765], [8.776, 10.91, 0.311], [8.038, 0.755, 5.051], [9.441, 0.097, 7.899], [10.902, 1.419, 10.236], [0.079, 10.384, 1.307], [3.74, 4.208, 0.737], [3.769, 1.12, 1.576], [2.259, 9.481, 5.824], [11.028, 6.812, 9.586], [9.989, 0.749, 3.108], [1.421, 7.92, 0.377], [1.883, 8.647, 8.815], [6.288, 2.514, 0.915], [0.894, 1.813, 1.37]], "Si": [[1.047, 5.434, 5.934], [10.474, 8.645, 6.647], [9.737, 4.518, 8.357], [5.099, 3.384, 11.216], [7.296, 8.167, 8.573], [5.475, 9.855, 4.895], [1.325, 8.425, 7.042], [6.97, 9.557, 2.828], [5.036, 9.311, 0.433], [9.558, 6.907, 8.2], [7.767, 0.436, 6.917], [6.108, 10.021, 7.221], [9.328, 4.053, 2.309], [10.573, 11.094, 11.213], [8.997, 6.127, 0.847], [1.369, 6.762, 8.928], [9.384, 10.927, 4.419], [7.356, 11.091, 10.475], [0.294, 4.904, 1.96], [0.969, 1.766, 9.06], [6.185, 3.13, 2.769], [4.165, 11.239, 9.882], [10.478, 5.262, 10.527], [1.227, 7.195, 2.201], [6.436, 0.958, 3.894], [1.697, 1.639, 4.611], [4.824, 2.991, 7.62], [3.673, 6.914, 7.053], [3.817, 2.973, 2.203], [5.565, 0.745, 1.089], [0.909, 9.884, 4.556], [8.323, 9.042, 0.149], [11.166, 8.111, 10.908], [3.732, 8.66, 8.736], [1.904, 9.705, 0.773], [1.548, 3.043, 2.727], [3.417, 7.737, 2.817], [3.44, 11.233, 2.91], [2.198, 4.211, 10.924], [11.031, 7.142, 4.823], [1.234, 10.26, 9.423], [7.875, 2.374, 0.034], [2.838, 10.989, 7.018], [9.589, 9.878, 8.756], [4.301, 5.341, 8.705], [9.378, 1.555, 9.107], [3.05, 7.058, 11.141], [9.384, 2.116, 4.209], [11.17, 2.147, 5.762], [7.084, 2.295, 8.259], [10.365, 9.026, 2.227], [3.691, 8.355, 5.123], [6.614, 6.691, 0.708], [4.035, 2.088, 9.57], [0.256, 0.416, 2.392], [4.355, 5.972, 1.324], [2.327, 1.183, 0.272], [5.762, 6.923, 9.918], [8.616, 11.374, 2.056], [3.781, 1.252, 5.736], [11.04, 0.145, 6.888], [0.317, 3.633, 7.39], [11.049, 2.625, 0.245]]}}, "structure_relaxed_by_dft": {"cubic_cell_side_angstrom": 11.45, "positions_angstrom": {"C": [[1.232, 0.095, 8.012], [4.743, 0.156, 4.416], [2.349, 2.421, 10.236], [8.726, 3.078, 8.267], [8.03, 9.412, 9.74], [6.681, 8.574, 1.147], [10.993, 9.786, 9.998], [1.607, 11.415, 3.644], [3.567, 9.506, 1.855], [4.328, 10.345, 8.153], [0.221, 8.314, 3.464], [7.662, 1.396, 9.932], [1.771, 6.661, 7.104], [6.761, 11.443, 2.342], [2.395, 10.907, 10.793], [8.839, 9.755, 3.08], [5.578, 10.95, 11.111], [4.393, 8.174, 10.424], [10.746, 10.295, 5.549], [0.388, 4.372, 0.068], [9.347, 2.923, 0.861], [2.656, 5.684, 9.824], [9.756, 7.926, 0.775], [8.78, 10.892, 0.299], [8.031, 0.772, 5.043], [9.447, 0.09, 7.906], [10.912, 1.411, 10.243], [0.087, 10.379, 1.3], [3.713, 4.224, 0.757], [3.761, 1.107, 1.56], [2.259, 9.491, 5.83], [11.024, 6.828, 9.566], [9.997, 0.772, 3.095], [1.423, 7.904, 0.378], [1.89, 8.659, 8.811], [6.284, 2.572, 0.944], [0.902, 1.806, 1.357]], "Si": [[0.951, 5.443, 6.031], [10.481, 8.654, 6.613], [9.747, 4.497, 8.371], [5.044, 3.357, 11.272], [7.277, 8.152, 8.564], [5.474, 9.835, 4.885], [1.306, 8.444, 7.04], [6.975, 9.559, 2.823], [5.045, 9.305, 0.426], [9.54, 6.893, 8.193], [7.766, 0.403, 6.912], [6.125, 10.006, 7.188], [9.437, 4.127, 2.314], [10.578, 11.083, 11.214], [8.978, 6.108, 0.85], [1.378, 6.782, 8.928], [9.388, 10.951, 4.401], [7.367, 11.089, 10.481], [0.319, 4.891, 1.972], [0.988, 1.752, 9.075], [6.113, 3.19, 2.836], [4.182, 11.234, 9.878], [10.467, 5.286, 10.524], [1.225, 7.198, 2.225], [6.424, 0.983, 3.878], [1.687, 1.658, 4.613], [4.861, 2.994, 7.598], [3.676, 6.899, 7.041], [3.815, 2.938, 2.238], [5.566, 0.755, 1.086], [0.911, 9.879, 4.545], [8.336, 9.031, 0.157], [11.168, 8.11, 10.908], [3.735, 8.654, 8.714], [1.915, 9.692, 0.76], [1.569, 3.043, 2.709], [3.422, 7.724, 2.828], [3.434, 11.23, 2.91], [2.188, 4.208, 10.916], [10.713, 7.048, 4.638], [1.236, 10.26, 9.418], [7.88, 2.407, 0.059], [2.846, 10.99, 7.002], [9.608, 9.884, 8.776], [4.304, 5.339, 8.689], [9.38, 1.55, 9.125], [3.063, 7.041, 11.147], [9.406, 2.154, 4.212], [11.169, 2.16, 5.784], [7.095, 2.249, 8.256], [10.377, 9.027, 2.231], [3.684, 8.36, 5.125], [6.615, 6.676, 0.698], [4.062, 2.09, 9.553], [0.261, 0.417, 2.388], [4.379, 5.972, 1.374], [2.331, 1.166, 0.266], [5.77, 6.907, 9.912], [8.614, 11.385, 2.041], [3.772, 1.253, 5.726], [11.04, 0.154, 6.888], [0.357, 3.6, 7.446], [11.06, 2.627, 0.245]]}}, "run_times": ["melt and quenches on learned NEPs in LAMMPS, and an anneal on PET-MAD-S 1.6, 6 runs (100 atoms): 3,416 to 4,203 s each on 4 vCPUs (AMD EPYC).", "r²SCAN+rVV10 relaxation in VASP, 6 runs (100 atoms): 456 to 917 s each on 16 vCPUs (AMD EPYC).", "r²SCAN response to a field in VASP, 3 runs (100 atoms): 1,260 to 1,708 s each on 16 vCPUs (AMD EPYC, Intel Xeon).", "r²SCAN+rVV10 force constants in VASP, 3 runs (100 atoms): 496 to 1,601 s each on 16 vCPUs (AMD EPYC).", "r²SCAN+rVV10 elastic constants in VASP, 6 runs (100 atoms): 730 to 1,356 s each on 16 vCPUs (AMD EPYC).", "HSE06 levels in VASP, 4 runs (100 atoms): 131 to 161 s each on 16 vCPUs (AMD EPYC).", "r²SCAN optical spectrum in VASP, 4 runs (100 atoms): 356 to 920 s each on 16 vCPUs (AMD EPYC).", "r²SCAN response to a field in VASP, with no result: 54 s on 16 vCPUs (AMD EPYC)."]}